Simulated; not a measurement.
{"reaction": "[La(H₂O)₉]³⁺ + NO₃⁻ ⇌ [La(NO₃)(H₂O)₇]²⁺ + 2 H₂O", "what": "Binding of NO₃⁻, to give La(III) with 1 × nitrate, at a net charge of +2", "ligand": {"name": "nitrate", "as_a_neutral_molecule": "HNO₃", "SMILES_without_its_movable_protons,_and_with_its_donors_numbered": "[O-:1][N+]([O-:2])=[O:3]"}, "about": "An equilibrium in water at 25 °C and infinite dilution, of the sort that decides what wet etches, cleans and polishes dissolve and keep in solution. A complex here has one central atom, and is given in its lowest form found, with whatever number of bound waters that has. Ions and ligands are crossed to fill series, so many of these species would really precipitate, polymerise or react further, or form too slowly to be seen, and none of that is considered.", "series": ["Binding of NO₃⁻, to give M(III) with 1 × nitrate, at a net charge of +2", "Binding of L, with a charge of −1, to give La(III) with 1 × L, at a net charge of +2", "Binding of NO₃⁻, to give La(III) with n × nitrate, at a net charge of +3 − n"], "method": {"solvent": "There are two models of the water, both inside a continuum. The fuller one gives each solute 12 explicit outer waters, beyond any that are bound to its centre. The other has no outer waters. The continuum has no hydrogen bonds, and hydrates small or highly charged ions too weakly, so without outer waters a reaction that neutralises charge is often too favourable by many powers of ten.", "structures": "The learned potential OrbMol-v2, with a cheap continuum and corrections from DFT, searched the number of bound waters, the donors, the protons' places, the shape and the conformation. The lowest forms were then relaxed in B3LYP-D4 by PySCF, in C-PCM water with SMD's radii, with def2-SVP on H to F, def2-TZVP on heavier atoms (less the main groups' f functions), and diffuse functions on N, chalcogens and halogens. They were ranked by their free energy in ωB97M-V, the main method, less 8 kJ/mol for each bound water, which is our estimate of its gain from outer waters. The lowest was given outer waters, as were any close second and any likely form with one or two more bound waters, which may last only among outer ones. The lowest of those was then taken, by that method and the potential's vibrations, or by DFT's own where those were in doubt. It's used in every method. The model with no outer waters uses the form from which that cluster was begun, which needn't be its own lowest. Except under its clusters, a species is described below as it is with no outer waters.", "outer_waters": "The learned potential searched about 250 arrangements of the outer waters on that form, and B3LYP-D4 relaxed the whole of the likeliest cluster in which the solute keeps its protons and ligands. Its vibrations are from one-sided differences of DFT's forces, less the potential's estimate of their anharmonic error. A solute X has the chemical potential of X(H₂O)₁₂, less that of (H₂O)₁₂ at a twelfth of the liquid's concentration. One minimum so stands for the liquid's many arrangements. Bound waters may come off as it relaxes, which leaves more than 12 outer ones, and those further ones are subtracted at water's own chemical potential. The solute's conformation isn't searched again among the waters, so it may keep an inner hydrogen bond that they would really open. A free ligand, or an ion with only water's ligands, usually has the mean of two or three independent searches. Any CCSD(T) value with outer waters is ωB97M-V's, plus what CCSD(T) changes in the reaction without them, in which each proton is for this counted as H₃O⁺ less H₂O. There is none if a species has another form among the waters.", "free_energies": "All methods share the terms for nuclear motion: a rigid rotor with B3LYP-D4's unscaled harmonic vibrations, from differences of its forces, with Grimme's free-rotor entropy for modes under about 100 cm⁻¹. Small imaginary wavenumbers, which waters' nearly free turns often give, count as real. The terms include the spin's multiplicity and the symmetry number, which for a complex and its clusters is that of its donors on the nearest ideal polyhedron, halved if it's chiral and its ligand isn't. A linear complex has the whole molecule's, if that is larger. Other forms, conformers and orbital degeneracy aren't counted. Solutes are at 1 mol/L, and water is the pure liquid.", "stand_ins": "So it searched again, with a closed-shell element standing in for the centre, for the forms and outer waters of [La(H₂O)₉]³⁺, and for the forms and outer waters of [La(NO₃)(H₂O)₇]²⁺. DFT relaxed both results with the real element, and the second was taken if it was clearly lower or a new form.", "energies": "Final energies are single points by PySCF, in the def2-TZVPD basis with density fitting, in SMD's continuum of water at 25 °C, with SMD18's radii for Br and I and at least 2 Å for each metal. Elements past Kr have def2's scalar-relativistic core potentials, and there is no other relativity, no spin–orbit coupling and no counterpoise correction. The second continuum is C-PCM, with 1.2 times the van der Waals radii (1.32 Å for H, and at least 2.4 Å for metals) and no surface tensions. The values in a vacuum are on the same structures. There most ions with two or more negative charges don't bind their last electrons, which only the basis holds in.", "water": "With outer waters, a water molecule's chemical potential is the step from (H₂O)₁₂ to (H₂O)₁₃, by the means of about 16 searches of each. Without them, it's that of one molecule in the continuum, at 55.34 mol/L.", "properties": "Charges, spins and Wiberg's bond orders are of ωB97M-V's orbitals in SMD, in intrinsic atomic orbitals that are built on the free atoms' Hartree–Fock orbitals. The frontier levels are that calculation's too, where the lowest empty one is often a diffuse state, and the dipole is about the centre of mass.", "tests": "Of 464 species that were searched again with twice the starts, 13 came out over 14 kJ/mol lower with outer waters, which is 2.5 powers of ten in a constant, and 13 as much higher. The largest fall was 25 kJ/mol. Of 925 searches of outer waters on ions that had several, 1 ended over 25 kJ/mol above their middle one, or the lower of two. Such a stray is left out, but wouldn't be noticed in a complex with a ligand, which nearly always has only one. In 189 reactions with no outer waters, ωB97M-V/def2-QZVPPD was 2.9 kJ/mol from the main method on average (4.2% of their free energies' mean size). In 189 reactions with no outer waters, ωB97M-V by Psi4 was 0.9 kJ/mol from the main method on average (1.3% of their free energies' mean size).", "runs": "The runs below include those on rival forms, whose warnings needn't apply to the forms that are used."}, "results": [{"model": "with 12 outer waters", "equation": "[La(H₂O)₉]³⁺ + NO₃⁻ ⇌ [La(NO₃)(H₂O)₇]²⁺ + 2 H₂O", "known_error": "Against 553 binding constants that were measured, or follow from measured constants, ωB97M-V's values with 12 outer waters were 2.5 powers of ten off on average (50% of their mean size), with a mean error of +1.8. The other methods' average misses were: PBE0-D3(BJ) 3.3, r²SCAN-D4 2.9, CCSD(T) 2.5 (on 131). Between like-charged cases that differ only in the ion or the ligand, the 2741 changes were off by 67% of their measured mean size, and 92% of the 1754 of a power of ten or more had the right sign. Within one oxidation state, the 2708 changes were off by 67% of their measured mean size, and 92% of the 1736 of a power of ten or more had the right sign. The check of ωB97M-V, whose marks were 2 powers of ten, 50% and 85%, was missed. For the 270 with a ligand that we class, like this one, as binding by one donor, the mean error was +0.3, with a standard deviation of 1.9. For the 51 with this case's charges, the mean error was +0.3, with a standard deviation of 2.1. For the 10 with this ion, the mean error was +0.7, with a standard deviation of 3.6. For the 27 with this ligand, the mean error was +0.6, with a standard deviation of 1.5.", "scatter": "Independent searches of one solute's outer waters scatter by about 6 kJ/mol, which here is a standard deviation of about 1.4 in the value.", "log₁₀ K of binding": {"ωB97M-V": 1.8, "PBE0-D3(BJ)": 5.4, "r²SCAN-D4": 3.1}, "agreement": "The 3 methods agree in sign, and span 3.6, or 200% of ωB97M-V's value. They share the structures and the model of the water, whose errors aren't in that spread."}, {"model": "with no outer waters", "equation": "[La(H₂O)₉]³⁺ + NO₃⁻ ⇌ [La(NO₃)(H₂O)₇]²⁺ + 2 H₂O", "known_error": "Against 553 binding constants that were measured, or follow from measured constants, ωB97M-V's values with no outer waters were 9.3 powers of ten off on average (185% of their mean size), with a mean error of +9.3. The other methods' average misses were: PBE0-D3(BJ) 10.0, r²SCAN-D4 10.1, LC-ωPBE-D3(BJ) 10.4, CCSD(T) 9.1 (on 188). Between like-charged cases that differ only in the ion or the ligand, the 2741 changes were off by 121% of their measured mean size, and 93% of the 1754 of a power of ten or more had the right sign. Within one oxidation state, the 2708 changes were off by 120% of their measured mean size, and 93% of the 1736 of a power of ten or more had the right sign. The check of ωB97M-V, whose marks were 2 powers of ten, 50% and 85%, was missed. For the 270 with a ligand that we class, like this one, as binding by one donor, the mean error was +6.9, with a standard deviation of 5.1. For the 51 with this case's charges, the mean error was +10.5, with a standard deviation of 5.4. For the 10 with this ion, the mean error was +6.9, with a standard deviation of 5.5. For the 27 with this ligand, the mean error was +2.0, with a standard deviation of 1.7.", "log₁₀ K of binding": {"ωB97M-V": 0.7, "PBE0-D3(BJ)": 1.3, "r²SCAN-D4": 0.7, "LC-ωPBE-D3(BJ)": 0.9}, "agreement": "The 4 methods agree in sign, and span 0.6. They share the structures and the model of the water, whose errors aren't in that spread.", "in_another_continuum": {"ωB97M-V in C-PCM": -2.5}}], "free_energy's_parts_kJ_per_mol": {"ωB97M-V energy in a vacuum": -936.1, "ωB97M-V SMD solvation": 935.9, "B3LYP-D4 nuclear motion, with spin and symmetry": -4.0, "total with no outer waters": -4.2, "ωB97M-V change to the model with outer waters": -6.2, "total with 12 outer waters": -10.4}, "species": [{"species": "[La(H₂O)₉]³⁺", "spin": "singlet", "coordination_number": 9, "shape": "tricapped trigonal prismatic", "bonds_to_the_centre": [{"donor": "H₂O", "B3LYP-D4_lengths_Å": [2.641, 2.646, 2.65, 2.651, 2.655, 2.655, 2.656, 2.662, 2.664], "ωB97M-V_bond_orders": [0.26, 0.25, 0.25, 0.25, 0.25, 0.25, 0.24, 0.24, 0.24]}], "ωB97M-V_charges_e": {"La": 1.75, "H₂O, on average": 0.14}, "most_positive_proton": {"on": "O", "ωB97M-V_charge_e": 0.426, "B3LYP-D4_bond_length_Å": 0.97}, "ωB97M-V_levels_eV": {"highest filled": -12.187, "lowest empty": 0.184}, "ωB97M-V_dipole_D": 1.79, "ωB97M-V_SMD_solvation_energy_kJ_per_mol": -1807.2, "B3LYP-D4_zero_point_energy_kJ_per_mol": 554.2, "symmetry_number": 6, "searched": {"relaxations by the learned potential": 528, "constitutions ranked by DFT": 21, "forms that DFT began to relax": 13}, "other_forms": [{"form": "[La(H₂O)₈]³⁺", "spin": "singlet", "shape": "square antiprismatic", "donors": {"H₂O": 8}, "free_energy_above_it_with_no_outer_waters_kJ_per_mol": {"ωB97M-V": 7.3, "PBE0-D3(BJ)": 3.0, "r²SCAN-D4": 10.3, "LC-ωPBE-D3(BJ)": 1.9}}, {"form": "[La(H₂O)₁₀]³⁺", "spin": "singlet", "shape": "bicapped square antiprismatic", "donors": {"H₂O": 10}, "free_energy_above_it_with_no_outer_waters_kJ_per_mol": {"ωB97M-V": 26.3, "PBE0-D3(BJ)": 30.6, "r²SCAN-D4": 25.0, "LC-ωPBE-D3(BJ)": 33.5}}], "forms_compared_with_outer_waters": {"about": "Each is from its own search, and as DFT left it. Their free energies are by ωB97M-V and the learned potential's vibrations, and are unsure by about 10 kJ/mol. ", "forms": [{"form": "[La(H₂O)₉]³⁺", "spin": "singlet", "shape": "capped square antiprismatic", "donors": {"H₂O": 9}, "free_energy_kJ_per_mol": 0}, {"form": "[La(H₂O)₈]³⁺", "spin": "singlet", "shape": "dodecahedral", "donors": {"H₂O": 8}, "free_energy_kJ_per_mol": 6}]}, "its_clusters_with_outer_waters": [{"hydrogen_bonds_given_to_the_outer_waters": 17, "hydrogen_bonds_taken_from_them": 7, "ωB97M-V_charge_on_them_e": 0.63, "B3LYP-D4_bonds_to_the_centre_Å": {"H₂O": [2.608, 2.65, 2.668, 2.682, 2.689, 2.706, 2.726, 2.734, 2.77]}, "ωB97M-V_chemical_potential_less_that_with_no_outer_waters_kJ_per_mol": 7.0}, {"hydrogen_bonds_given_to_the_outer_waters": 17, "hydrogen_bonds_taken_from_them": 4, "ωB97M-V_charge_on_them_e": 0.75, "B3LYP-D4_bonds_to_the_centre_Å": {"H₂O": [2.608, 2.616, 2.645, 2.663, 2.668, 2.675, 2.704, 2.715, 2.719]}, "ωB97M-V_chemical_potential_less_that_with_no_outer_waters_kJ_per_mol": -7.0}]}, {"species": "NO₃⁻", "spin": "singlet", "ωB97M-V_most_negative_donor's_charge_e": -0.6, "ωB97M-V_levels_eV": {"highest filled": -9.76, "lowest empty": 1.329}, "ωB97M-V_dipole_D": 0.0, "ωB97M-V_SMD_solvation_energy_kJ_per_mol": -255.6, "B3LYP-D4_zero_point_energy_kJ_per_mol": 36.6, "symmetry_number": 6, "searched": {"relaxations by the learned potential": 132, "constitutions ranked by DFT": 1, "forms that DFT began to relax": 1}, "its_clusters_with_outer_waters": [{"hydrogen_bonds_given_to_the_outer_waters": 0, "hydrogen_bonds_taken_from_them": 5, "ωB97M-V_charge_on_them_e": -0.22, "ωB97M-V_chemical_potential_less_that_with_no_outer_waters_kJ_per_mol": 8.0}, {"hydrogen_bonds_given_to_the_outer_waters": 0, "hydrogen_bonds_taken_from_them": 5, "ωB97M-V_charge_on_them_e": -0.22, "ωB97M-V_chemical_potential_less_that_with_no_outer_waters_kJ_per_mol": 6.3}, {"hydrogen_bonds_given_to_the_outer_waters": 0, "hydrogen_bonds_taken_from_them": 6, "ωB97M-V_charge_on_them_e": -0.24, "ωB97M-V_chemical_potential_less_that_with_no_outer_waters_kJ_per_mol": 8.5}]}, {"species": "[La(NO₃)(H₂O)₇]²⁺", "spin": "singlet", "coordination_number": 8, "shape": "square antiprismatic", "bonds_to_the_centre": [{"donor": "O of NO₃", "B3LYP-D4_lengths_Å": [2.653], "ωB97M-V_bond_orders": [0.27]}, {"donor": "H₂O", "B3LYP-D4_lengths_Å": [2.618, 2.622, 2.624, 2.624, 2.628, 2.635, 2.639], "ωB97M-V_bond_orders": [0.27, 0.26, 0.27, 0.26, 0.26, 0.26, 0.26]}], "ωB97M-V_charges_e": {"La": 1.81, "NO₃": -0.75, "H₂O, on average": 0.13}, "most_positive_proton": {"on": "O", "ωB97M-V_charge_e": 0.429, "B3LYP-D4_bond_length_Å": 0.971}, "ωB97M-V_levels_eV": {"highest filled": -10.492, "lowest empty": 0.278}, "ωB97M-V_dipole_D": 24.21, "ωB97M-V_SMD_solvation_energy_kJ_per_mol": -1065.3, "B3LYP-D4_zero_point_energy_kJ_per_mol": 476.4, "symmetry_number": 1, "searched": {"relaxations by the learned potential": 1056, "constitutions ranked by DFT": 67, "forms that DFT began to relax": 33}, "other_forms": [{"form": "[La(NO₃)(H₂O)₇]²⁺", "spin": "singlet", "shape": "capped square antiprismatic", "donors": {"O of NO₃": 2, "H₂O": 7}, "free_energy_above_it_with_no_outer_waters_kJ_per_mol": {"ωB97M-V": -10.4, "PBE0-D3(BJ)": -6.3, "r²SCAN-D4": -10.4, "LC-ωPBE-D3(BJ)": -9.1}}, {"form": "[La(NO₃)(H₂O)₆]²⁺", "spin": "singlet", "shape": "dodecahedral", "donors": {"O of NO₃": 2, "H₂O": 6}, "free_energy_above_it_with_no_outer_waters_kJ_per_mol": {"ωB97M-V": -7.1, "PBE0-D3(BJ)": -7.0, "r²SCAN-D4": -5.3, "LC-ωPBE-D3(BJ)": -10.7}}], "B3LYP-D4_harmonic_wavenumbers_cm⁻¹": "23i 27 38 45 51 61 68 73 77 79 90 96 99 109 112 115 124 129 138 146 157 198 214 217 224 232 238 240 245 246 254 260 265 271 278 313 360 376 384 387 403 414 464 587 719 742 747 834 1111 1327 1439 1560 1565 1566 1569 1569 1579 1603 3585 3618 3754 3757 3757 3759 3760 3808 3809 3833 3835 3837 3838 3839", "B3LYP-D4_atoms_Å": "La 0.000 0.000 0.000; O 1.849 -1.860 0.402; N 2.709 -2.374 -0.367; O 2.741 -2.031 -1.577; O 3.508 -3.205 0.074; O -2.120 0.996 1.216; O -1.538 1.089 -1.817; O 2.124 0.747 -1.349; O 0.435 -0.175 2.582; O -1.492 -2.080 0.568; O 0.006 -1.529 -2.138; O 0.452 2.547 0.505; H 1.261 -0.608 2.851; H -1.937 0.515 -2.490; H 1.986 1.296 -2.136; H -0.329 3.101 0.665; H 0.947 -1.793 -2.211; H -1.574 -2.755 -0.125; H -2.954 0.899 0.729; H 2.499 -0.096 -1.672; H -2.300 0.641 2.101; H -2.397 -1.920 0.881; H -2.251 1.679 -1.525; H 0.994 3.039 -0.131; H -0.205 -1.086 -2.974; H 0.389 0.641 3.105", "forms_compared_with_outer_waters": {"about": "Each is from its own search, and as DFT left it. Their free energies are by ωB97M-V and the learned potential's vibrations, and are unsure by about 10 kJ/mol. ", "forms": [{"form": "[La(NO₃)(H₂O)₇]²⁺", "spin": "singlet", "shape": "dodecahedral", "donors": {"O of NO₃": 1, "H₂O": 7}, "free_energy_kJ_per_mol": 0}, {"form": "[La(NO₃)(H₂O)₇]²⁺", "spin": "singlet", "shape": "capped square antiprismatic", "donors": {"O of NO₃": 2, "H₂O": 7}, "free_energy_kJ_per_mol": 18}]}, "its_clusters_with_outer_waters": [{"hydrogen_bonds_given_to_the_outer_waters": 12, "hydrogen_bonds_taken_from_them": 4, "ωB97M-V_charge_on_them_e": 0.62, "B3LYP-D4_bonds_to_the_centre_Å": {"O of NO₃": [2.692], "H₂O": [2.595, 2.612, 2.622, 2.624, 2.629, 2.634, 2.649]}, "ωB97M-V_chemical_potential_less_that_with_no_outer_waters_kJ_per_mol": -16.7}], "the_first_cluster's_B3LYP-D4_atoms_Å": "La 0.000 0.000 0.000; O 1.579 -2.082 0.648; N 2.361 -2.850 0.033; O 2.111 -3.170 -1.158; O 3.365 -3.296 0.601; O -1.640 1.084 1.720; O -1.689 0.938 -1.773; O 2.277 0.525 -1.205; O 1.319 0.440 2.238; O -1.769 -1.779 0.662; O -0.016 -1.689 -2.041; O 0.432 2.588 0.031; H 2.271 0.520 1.970; H -2.334 0.262 -2.104; H 2.228 1.398 -1.662; H -0.352 3.141 0.243; H 0.728 -2.291 -1.803; H -2.040 -2.350 -0.096; H -1.802 2.039 1.552; H 2.632 -0.112 -1.879; H -2.528 0.659 1.753; H -2.603 -1.391 1.011; H -2.262 1.700 -1.515; H 0.824 2.929 -0.802; H 0.205 -1.346 -2.942; H 1.089 1.286 2.651; O -0.204 1.772 -3.905; H -0.807 1.505 -3.163; H -0.754 2.255 -4.540; O -3.639 -0.832 -2.525; H -3.286 -1.731 -2.290; H -3.891 -0.874 -3.459; O -3.587 2.823 -1.105; H -4.263 2.116 -0.954; H -3.926 3.372 -1.827; O -5.101 0.583 -0.723; H -6.059 0.536 -0.865; H -4.689 0.009 -1.418; O 3.783 0.497 1.101; H 3.355 0.558 0.212; H 4.312 1.305 1.187; O -2.587 -5.714 -2.256; H -1.967 -6.258 -1.745; H -2.419 -5.960 -3.180; O -2.348 -3.026 -1.700; H -2.397 -3.985 -1.927; H -1.459 -2.697 -1.974; O 1.711 2.938 -2.377; H 2.279 3.606 -2.788; H 1.059 2.648 -3.062; O -3.953 -0.360 1.554; H -4.577 -0.586 2.259; H -4.489 -0.038 0.786; O -1.944 3.684 0.855; H -2.191 4.494 1.325; H -2.640 3.520 0.172; O 0.785 -0.695 -4.454; H 0.447 -1.075 -5.278; H 0.432 0.229 -4.404; O 3.159 -1.223 -3.092; H 2.966 -2.041 -2.599; H 2.386 -1.103 -3.687"}], "run_times": ["a search by a learned potential (OrbMol-v2, with a cheap continuum), with single points by B3LYP-D4 in C-PCM water in PySCF, 4 runs (3 to 32 atoms): 18 to 690 s each on 8 vCPUs (AMD EPYC).", "relaxation of the likeliest forms by B3LYP-D4 in C-PCM water, in PySCF, 8 runs (20 to 31 atoms): 251 to 1,680 s each on 8 vCPUs (AMD EPYC, Intel Xeon).", "a search by a learned potential (OrbMol-v2, with a cheap continuum), with single points and forces by B3LYP-D4 in C-PCM water in PySCF, 3 runs (29 to 32 atoms): 472 to 760 s each on 8 vCPUs (AMD EPYC, Intel Xeon).", "a search by a learned potential (OrbMol-v2, with a cheap continuum and a closed-shell stand-in for the centre), with single points by B3LYP-D4 in C-PCM water in PySCF, 2 runs (28 to 29 atoms): 480 to 699 s each on 8 vCPUs (AMD EPYC, Intel Xeon).", "a search by a learned potential (OrbMol-v2, with a cheap continuum and a closed-shell stand-in for the centre), with single points and forces by B3LYP-D4 in C-PCM water in PySCF, 3 runs (29 to 32 atoms): 455 to 2,861 s each on 8 vCPUs (AMD EPYC, Intel Xeon).", "relaxation of the likeliest forms by B3LYP-D4 in C-PCM water, in PySCF, 2 runs (3 to 4 atoms): 17 to 21 s each on 4 vCPUs (AMD EPYC).", "vibrations by B3LYP-D4 in C-PCM water, in PySCF, 2 runs (3 to 4 atoms): 5 to 14 s each on 4 vCPUs (AMD EPYC, Intel Xeon).", "def2-TZVPD single points in PySCF, in four functionals in SMD water, and in ωB97M-V also in C-PCM and a vacuum, 17 runs (3 to 28 atoms): 11 to 1,550 s each on 4 vCPUs (AMD EPYC, Intel Xeon).", "def2-TZVPD single points in PySCF, with no result as it ran out of memory, 2 runs: 41 to 49 s each on 4 vCPUs (AMD EPYC, Intel Xeon).", "def2-TZVPD single points in PySCF, in four functionals in SMD water, and in ωB97M-V also in C-PCM and a vacuum, 3 runs (29 to 31 atoms): 718 to 1,023 s each on 8 vCPUs (AMD EPYC, Intel Xeon).", "vibrations by B3LYP-D4 in C-PCM water, in PySCF, 7 runs (23 to 31 atoms): 797 to 1,394 s each on 16 vCPUs (AMD EPYC, Intel Xeon).", "a search of outer waters by a learned potential (OrbMol-v2, with a cheap continuum), 9 runs (40 to 64 atoms): 620 to 1,516 s each on 32 vCPUs (AMD EPYC, Intel Xeon).", "relaxation with outer waters by B3LYP-D4 in C-PCM water, in PySCF, 11 runs (40 to 64 atoms): 320 to 1,263 s each on 16 vCPUs (AMD EPYC, Intel Xeon).", "a search of outer waters by a learned potential (OrbMol-v2, with a cheap continuum), with a closed-shell stand-in for the centre, 6 runs (61 to 64 atoms): 1,634 to 3,139 s each on 32 vCPUs (AMD EPYC).", "def2-TZVPD single points in PySCF, in three functionals in SMD water, 6 runs (61 to 64 atoms): 777 to 1,331 s each on 32 vCPUs (AMD EPYC, Intel Xeon).", "vibrations with outer waters by B3LYP-D4 in C-PCM water, in PySCF, 12 runs (40 to 64 atoms): 1,091 to 3,785 s each on 32 vCPUs (AMD EPYC, Intel Xeon).", "def2-TZVPD single points in PySCF, in three functionals in SMD water, 3 runs (40 atoms): 1,095 to 1,129 s each on 8 vCPUs (Intel Xeon).", "relaxation of the likeliest forms by B3LYP-D4 in C-PCM water, in PySCF, 3 runs (29 atoms): 707 to 1,237 s each on 16 vCPUs (AMD EPYC, Intel Xeon).", "relaxation with outer waters by B3LYP-D4 in C-PCM water, in PySCF, 4 runs (62 atoms): 796 to 1,698 s each on 32 vCPUs (AMD EPYC, Intel Xeon)."]}